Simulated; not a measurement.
{"formula": "YNiAl2", "space_group": "Cmcm", "property": "relaxed structure and ground state", "method": {"name": "revPBE", "program": "dft", "in_general": "The crystal is relaxed with density functional theory in a plane-wave PAW code, using revPBE, a GGA functional, with spin. DFT starts from a learned potential's guess (PET-MAD or PET-OMat) where that lies near the starting structure, and from the starting structure too where the guess goes far. A few collinear magnetic orders are tried wherever a moment survives, and the relaxation keeps the starting symmetry unless such an order lowers it. All this is at 0 K, for perfectly ordered crystals, without zero-point energy, spin–orbit coupling, a Hubbard U or long-range dispersion forces."}, "structure": {"cell": {"a": 4.08, "b": 10.342, "c": 6.921}, "sites": [["Y", "4c", 0, 0.0604, 0.25], ["Ni", "4c", 0, 0.7841, 0.25], ["Al", "8f", 0, 0.3412, 0.055]], "relaxed_in": "revPBE", "starting_structure": "a calculated one from the Materials Project", "before_relaxation": {"space_group": "Cmcm", "cell": {"a": 4.018, "b": 10.292, "c": 6.85}, "sites": [["Y", "4c", 0, 0.0592, 0.25], ["Ni", "4c", 0, 0.7838, 0.25], ["Al", "8f", 0, 0.3381, 0.0557]]}}, "values": {"volume_Å3_per_atom": 18.25, "density_g_per_cm3": 4.58, "formation_energy_eV_per_atom": -0.645, "band_gap_eV": 0.0, "magnetic_order": "none"}, "notes_on_the_results": {"notes": ["Relaxed YNiAl₂: space group Cmcm, 8 atoms in the primitive cell, 18.25 Å³ per atom, 4.58 g/cm³", "Neighbours: Y has 3 Ni (1 at 2.86 and 2 at 3.08 Å), 10 Al (4 at 3.11, 2 at 3.20 and 4 at 3.33 Å) and 2 Y at 3.68 Å. Ni has 6 Al (2 at 2.48 and 4 at 2.52 Å) and 3 Y (1 at 2.86 and 2 at 3.08 Å). Al has 3 Ni (1 at 2.48 and 2 at 2.52 Å), 3 Al (1 at 2.70 and 2 at 2.88 Å) and 5 Y (2 at 3.11, 1 at 3.20 and 2 at 3.33 Å).", "Formation energy: −0.645 eV per atom, from hcp Y (space group P6_3/mmc), ferromagnetic fcc Ni (space group Fm-3m) and fcc Al (space group Fm-3m).", "Magnetism: no moments. No lower state came from starting with parallel or opposed spins.", "Band gap (revPBE): none, so it is a metal. The density of states at the Fermi level, averaged over about 0.1 eV, is 0.43 per eV per atom."]}, "run_times": {"this_calculation": ["revPBE single point, 11 runs: from 4 s (8 atoms, 240 k-points, light settings) to 14 s (16 atoms, 120 k-points, spin-polarised, light settings) on 4 vCPUs (AMD EPYC), summing to 92 s.", "revPBE single point, 2 runs (16 atoms, spin-polarised, light settings): 31 s (120 k-points) and 32 s (150 k-points) on 16 vCPUs (Intel Xeon).", "revPBE relaxation (8 atoms, 300 k-points, 6 steps): 10 s on 4 vCPUs (AMD EPYC).", "revPBE single point with band energies (8 atoms, 288 k-points, bands at 261 k-points): 11 s on 4 vCPUs (AMD EPYC).", "Together these used 24 vCPU-minutes."]}}